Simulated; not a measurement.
{"formula": "NaBi3O4At2", "space_group": "Amm2", "property": "refractive index and optical absorption", "method": {"name": "r²SCAN by independent particles, moved to HSE06's gap, without excitons, local fields, phonons or spin–orbit coupling", "program": "dft", "known_error": "In our test on PbTe, whose gap spin–orbit coupling nearly closes, this method falsely made it a solar cell of 28% efficiency."}, "notes": ["If p, d or f levels of Bi and At form a band edge, spin–orbit coupling mixes them, which can shrink the spread between polarisations.", "The onsets share the error of HSE06's gap. In our tests on 56 compounds of Tl, Pb or Bi, HSE06 without spin–orbit coupling missed the measured gap by 0.5 eV on average, and was usually too wide.", "Coordinates of k are in the reciprocal axes of the conventional cell.", "The remaining notes are on the crystal's structure and ground state.", "Nearly all the compounds of At from which the hull is built are copies of like elements' compounds, so a missing competing phase is likelier than usual.", "Spin–orbit coupling, left out unless a result names it, is strong in At. In our r²SCAN tests it raised four astatides' formation energies by 0.2 eV per At atom, lowered KAtF₄'s by as much, and narrowed the astatides' gaps by up to 0.9 eV.", "The ground state's two gaps alone don't show whether spin–orbit coupling has inverted the bands.", "The gap in r²SCAN is typically 20 to 30% too narrow, by our tests.", "With spin–orbit coupling a gap in r²SCAN is usually too narrow, unless the bands are inverted, so it needn't be nearer the real one than the gap without."], "caution": "Some of these results are doubtful; see the notes after them.", "structure": {"cell": {"a": 5.697, "b": 5.716, "c": 13.752}, "sites": [["Na", "2a", 0, 0, 0], ["Bi", "2a", 0, 0, 0.3399], ["Bi", "2b", 0.5, 0, 0.4981], ["Bi", "2b", 0.5, 0, 0.8413], ["O", "8f", 0.2595, 0.2392, 0.4169], ["At", "2a", 0, 0, 0.6777], ["At", "2b", 0.5, 0, 0.1642]], "relaxed_in": "r²SCAN", "starting_structure": "a guess, made by putting other elements into another crystal's structure, with its cell estimated from like compounds, by learned potentials and a fit to DFT's volumes"}, "values": {"refractive_index_at_long_wavelengths": 2.54, "electronic_permittivity": 6.45, "refractive_index_at_589_nm": 2.8, "refractive_index_at_589_nm_by_polarisation": {"along a": 2.89, "along b": 2.9, "along c": 2.59}, "birefringence_at_long_wavelengths": 0.184, "birefringence_at_589_nm": 0.311, "abbe_number": null, "onset_of_direct_absorption_at_1_per_μm_eV": 2.35, "onset_above_band_gap_eV": 0.54, "onset_of_direct_absorption_at_10_per_μm_eV": 2.76, "direct_absorption_at_589_nm_per_μm": 0, "efficiency_of_an_ideal_solar_cell_0.5_μm_thick_by_direct_absorption_percent": 11.2}, "ground_state": {"method": "r²SCAN", "program": "dft", "energy_above_hull_meV_per_atom": 0, "magnetic_order": "none"}, "notes_on_the_results": {"notes": ["Spin–orbit coupling takes much of HSE06's least direct gap, so this spectrum, which lacks it, may be far from the real one.", "Every transition is moved up by 0.36 eV, which makes the least direct gap 2.33 eV, as in HSE06. The band gap in HSE06 is 1.81 eV, and without phonons nothing is absorbed between the two.", "The transition across r²SCAN's least direct gap, at the zone-boundary point k = (0, 0, 1), is allowed: its Kane energy 2|p|²/m is 4.14 eV, as a mean over polarisations (6.4 along a, 6.0 along b and 0.00 along c). That is summed over the 2 transitions within about 0.03 eV of the lowest.", "Some polarisation reaches 1 per μm at 2.33 eV, and at 2.83 eV all of them do, a spread of 0.50 eV. By axis, it is first reached at 2.33 eV along a, 2.35 eV along b and 2.83 eV along c.", "Up to 9 eV, the mean ε₂, smoothed by 0.1 eV, has a peak of 9.6 at 5.3 eV.", "The mean index rises by 0.2927 from 656 to 486 nm, for an Abbe number of 6.2, which doesn't count, since the crystal absorbs at or near those wavelengths.", "Sunlight (AM1.5G) offers 19.4 mA/cm² above the band gap of 1.81 eV, of which a film 500 nm thick on a mirror, with no reflection at its front, absorbs 8.2 by direct transitions. With only the radiative loss of a perfect absorber with that gap, a film's efficiency would be 11.2%. With so indirect a gap a real film also absorbs with a phonon's help, as silicon does, and could be far more efficient.", "Spin–orbit coupling, which is left out, narrows the least direct gap by 1.32 eV, and may move the onsets by as much. The absorption at 589 nm could then be much stronger. A solar cell's efficiency could be far from this one.", "Spin–orbit coupling may invert these bands, which would make this spectrum's edge false."]}, "run_times": {"this_property": ["HSE06 single point with band energies (10 atoms, 90 k-points, bands at 3 k-points): 27 s on 16 vCPUs (AMD EPYC).", "r²SCAN single point with independent-particle optics, 2 runs (10 atoms, 72 k-points): 16 s (1 k-point for the optics, 18 empty bands) and 3.0 min (43 empty bands, k·p interpolation between the k-points) on 4 vCPUs (AMD EPYC).", "Together these used 20 vCPU-minutes."]}}